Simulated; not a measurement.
{"formula": "Li2PuF8", "space_group": "C2/m", "property": "refractive index and optical absorption", "method": {"name": "r²SCAN by independent particles, moved to HSE06's gap, without excitons, local fields, phonons or spin–orbit coupling", "program": "dft", "known_error": "We have no test on magnets, and in our tests on 54 other crystals with direct gaps over 1.2 eV, it missed the refractive index measured below the gap by 3% on average."}, "notes": ["Spin–orbit coupling, which is left out, splits a partly filled f shell, and may change the gap and this spectrum markedly.", "The onsets share the error of HSE06's gap. We have no test on such magnets, and in our tests on four magnetic dioxides of actinides HSE06 missed the measured gap by 0.3 eV on average.", "Coordinates of k are in the reciprocal axes of the conventional cell.", "The remaining notes are on the crystal's structure and ground state.", "A partly filled 5f shell has several states in r²SCAN, and a calculation can end in one that is up to 0.1 eV per atom above the lowest, with another gap and another ranking of the magnetic orders. An order of the 5f electrons can distort a crystal far more here than it really does: in our tests it strained a cubic one by 3.5%.", "r²SCAN puts the filled 5f levels of plutonium too high and the empty ones too low, so the real gap may be much wider than r²SCAN's, as it was by 1.5 to 2 eV in our tests of three dioxides.", "r²SCAN can choose the wrong magnetic order, or give one to a crystal that really has none."], "caution": "Some of these results are doubtful; see the notes after them.", "structure": {"cell": {"a": 10.274, "b": 5.279, "c": 5.245, "beta": 107.4}, "sites": [["Li", "4i", 0.2268, 0, 0.6339], ["Pu", "2a", 0, 0, 0], ["F", "8j", 0.1144, 0.2253, 0.8247], ["F", "8j", 0.1374, 0.2277, 0.3038]], "relaxed_in": "r²SCAN", "starting_structure": "a guess, made by putting other elements into a structure that a learned potential had relaxed, and scaling its cell"}, "values": {"refractive_index_at_long_wavelengths": 1.75, "electronic_permittivity": 3.06, "refractive_index_at_589_nm": 1.81, "refractive_index_at_589_nm_by_polarisation": {"at 31° from c": 1.78, "along b": 1.81, "at 14° from a": 1.85}, "birefringence_at_long_wavelengths": 0.06, "birefringence_at_589_nm": 0.064, "abbe_number": null, "onset_of_direct_absorption_at_1_per_μm_eV": 2.99, "onset_above_band_gap_eV": 0.3, "onset_of_direct_absorption_at_10_per_μm_eV": 3.7, "direct_absorption_at_589_nm_per_μm": 0, "efficiency_of_an_ideal_solar_cell_0.5_μm_thick_by_direct_absorption_percent": 3.2}, "ground_state": {"method": "r²SCAN", "program": "dft", "energy_above_hull_meV_per_atom": 85, "magnetic_order": "ferromagnetic", "kind_of_order_is_decided_in_this_method": false}, "notes_on_the_results": {"notes": ["Every transition is moved up by 2.18 eV, which makes the least direct gap 2.70 eV, as in HSE06. That is also its band gap, to within 0.02 eV.", "The transition across r²SCAN's least direct gap, at the zone-boundary point k = (0, 0, 0.5), is forbidden or nearly so: its Kane energy 2|p|²/m is under 0.01 eV. No transition at that point up to 3.0 eV higher has a mean Kane energy of 1 eV.", "Some polarisation reaches 1 per μm at 2.98 eV, and each has done so by 3.25 eV. But they don't all reach it at once until 3.40 eV.", "Up to 10 eV, the mean ε₂, smoothed by 0.1 eV, has peaks of 2.3 at 5.2 eV and 3.0 at 6.4 eV.", "The mean index rises by 0.0562 from 656 to 486 nm, for an Abbe number of 14.4, which doesn't count, since the crystal absorbs at or near those wavelengths.", "Sunlight (AM1.5G) offers 4.1 mA/cm² above the band gap of 2.69 eV, of which a film 500 nm thick on a mirror, with no reflection at its front, absorbs 1.5. With only the radiative loss of a perfect absorber with that gap, a film's efficiency would be 3.2%. That is as uncertain as the absorption near the edge.", "The shift exceeds the gap that it corrects, so the strength of the absorption near the edge is uncertain. Where that absorption is strong, the index is uncertain too, even at long wavelengths. In a magnet one shift for all transitions is crude, and those within an ion's own shell, which colour many such crystals, are missing. With Pu, spin–orbit coupling could lower the edge by anything from almost nothing to about 1.2 eV, and no value from this spectrum is corrected for that. If p, d or f levels of Pu form a band edge, spin–orbit coupling mixes them, which can brighten a weak or forbidden transition, though not one that parity forbids, and can shrink the spread between polarisations. r²SCAN misplaces the f levels of Pu, so the transitions from or to them are unreliable.", "The remaining notes are on the crystal's structure and ground state.", "The crystal's relaxation began in space group I4/mmm with 11 atoms in the primitive cell, and didn't keep that symmetry.", "The ground state's moments on plutonium are the spins alone, without the orbital moments that spin–orbit coupling brings. The real moments on plutonium, and their order, may be quite different, or they may vanish.", "The magnetic order is undecided, since the lowest states are too close to rank with confidence.", "The gap depends on the order: in r²SCAN and on the same k-points, another state, with opposed spins and no net moment, has a gap that is 0.05 eV wider."]}, "run_times": {"this_property": ["HSE06 single point, 2 runs (11 atoms, 48 k-points, spin-polarised): 51 to 97 s each on 16 vCPUs.", "PBEsol+U single point, 2 runs (11 atoms, 24 k-points, spin-polarised): 8 to 14 s each on 4 vCPUs (Intel Xeon).", "PBEsol+U search for the lowest filling of the orbitals (11 atoms, 24 k-points, spin-polarised, light settings): 29 s on 4 vCPUs (Intel Xeon).", "r²SCAN single point with independent-particle optics, 2 runs (11 atoms, 280 k-points, spin-polarised): 33 s (1 k-point for the optics, 27 empty bands) and 2.8 min (43 empty bands, k·p interpolation between the k-points) on 16 vCPUs (Intel Xeon).", "Together these used 97 vCPU-minutes."]}}